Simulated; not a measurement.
{"formula": "ZnV3O(PO4)3", "space_group": "P2_1/m", "property": "orbital make-up of the electronic states", "method": {"name": "r²SCAN+U (U = 1 eV on V), with Löwdin's projections of the states", "program": "our DFT code", "known_error": "In our tests on eleven compounds of Cr to Ni, VASP's U, which acts on other orbitals than our DFT code's, gave the d states 1 to 9 points more of the valence edge, in one made the lowest empty state another band's, and moved the d states' centre up by up to 0.4 eV and the anion's p down by up to 0.6 in the five where those were compared, while another choice of orbitals often changes a share by 10 to 60% of itself."}, "notes": ["Our DFT code projects the states on free atoms' orbitals, made orthogonal by Löwdin's method, and our own script averages over energy, so counts and shares are approximate.", "A shell's centre is the mean energy of the middle 80% of its filled states, over all its element's atoms, and its marks are the means around their 10% and 90% points. Its count includes its share of the bonds, so a formally empty shell has one too.", "What a shell has below the lowest energy that is counted, as in the 2s bands of N, O and F, is left out, so its count can be short.", "In our tests against measurement (in arXiv:1505.05245 and arXiv:2007.11150), r²SCAN put the d states of Zn and Cd 1.6 to 3.2 eV too high.", "Energies are from the valence-band top, and states are counted down to −12 eV, or −17 for Zn 3d. A shell may have gaps between its marks, so its centre is a mean and needn't be a level. Weight in a distant band can pull a mark far out, and the centre too.", "The U lowers the filled states of the shell that it acts on and raises the empty ones, so these figures depend on its size.", "The shares of the highest filled and the lowest empty state are means over any states that are degenerate with them. Those within 0.3 eV can differ, since a flatter band nearby can outweigh that state.", "The rest of the states lies in shells that aren't named, such as most elements' outer s, or in no orbital, as between the atoms. Most metals' empty p shells aren't projected on, so their neighbours' counts and shares take in part of that weight.", "The remaining notes are on the crystal's structure and ground state.", "In our tests on oxides, the gap in r²SCAN with a U missed measured ones by 0.5 eV on average, and was about as often too wide as too narrow.", "r²SCAN+U can choose the wrong magnetic order, or give one to a crystal that really has none."], "caution": "The crystal's structure or ground state is in some doubt; see the notes after the results.", "structure": {"cell": {"a": 7.55, "b": 6.409, "c": 9.812, "beta": 101.03}, "sites": [["Zn", "2e", 0.3768, 0.25, 0.8006], ["V", "2a", 0, 0, 0], ["V", "2e", 0.3501, 0.25, 0.2061], ["V", "2e", 0.7825, 0.25, 0.4227], ["P", "2e", 0.2188, 0.25, 0.5054], ["P", "2e", 0.6735, 0.25, 0.096], ["P", "2e", 0.7333, 0.25, 0.7571], ["O", "2e", 0.0277, 0.25, 0.4168], ["O", "2e", 0.1201, 0.25, 0.0985], ["O", "2e", 0.3493, 0.25, 0.4043], ["O", "2e", 0.4798, 0.25, 0.0104], ["O", "2e", 0.6257, 0.25, 0.2433], ["O", "2e", 0.7737, 0.25, 0.6117], ["O", "2e", 0.9147, 0.25, 0.8618], ["O", "4f", 0.2171, 0.5512, 0.9144], ["O", "4f", 0.2506, 0.0654, 0.6082], ["O", "4f", 0.3838, 0.5645, 0.2166]], "relaxed_in": "r²SCAN+U (U = 1 eV on V)", "starting_structure": "a calculated one from the Alexandria database"}, "values": {"filled_shells": {"Zn 3d": {"electrons_per_atom": 10.0, "centre_eV": -6.84, "lower_mark_eV": -7.7, "upper_mark_eV": -5.6}, "V 3d": {"electrons_per_atom": 3.1, "centre_eV": -2.64, "lower_mark_eV": -7.1, "upper_mark_eV": -0.4}, "P 3p": {"electrons_per_atom": 1.0, "centre_eV": -7.37, "lower_mark_eV": -8.4, "upper_mark_eV": -4.6}, "O 2p": {"electrons_per_atom": 5.0, "centre_eV": -5.08, "lower_mark_eV": -8.5, "upper_mark_eV": -2.8}}, "shares_within_0.3_eV_of_the_valence_band_top_percent": {"V 3d": 75, "O 2p": 23, "P 3p": 1, "the rest": 2}, "shares_within_0.3_eV_of_the_conduction_band_bottom_percent": {"V 3d": 92, "O 2p": 7, "P 3p": 1, "the rest": 1}, "shares_of_the_highest_filled_state_percent": {"V 3d": 73, "O 2p": 25, "the rest": 2}, "shares_of_the_lowest_empty_state_percent": {"V 3d": 93, "O 2p": 4, "P 3p": 1, "the rest": 2}, "other_spins_edge_below_the_valence_band_top_eV": 0.35, "other_spins_edge_above_the_conduction_band_bottom_eV": 0.37, "top_and_bottom_have_opposite_spins": false}, "ground_state": {"method": "r²SCAN+U", "program": "our DFT code", "energy_above_hull_meV_per_atom": 70, "magnetic_order": "ferrimagnetic", "kind_of_order_is_decided_in_this_method": false}, "notes_on_the_results": {"notes": ["The remaining notes are on the crystal's structure and ground state.", "The magnetic order is undecided, since the lowest states are too close to rank with confidence.", "The electrons with a U may settle in several states, and this is the lowest that a search found in this cell."]}, "run_times": {"this_property": ["Our DFT code, r²SCAN+U single point with density of states (40 atoms, 48 k-points, 432-point k-mesh for the density of states, spin-polarised): 7.8 min on 16 vCPUs (Intel Xeon)."]}}